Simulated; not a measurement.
{"material": "amorphous Ge₃₆As₂₅Te₃₉", "family": "selector and phase-change alloys", "design": {"base": "Ge", "second": "Te", "second_percent": 39, "third": "As", "third_percent": 25, "fourth": null, "fourth_percent": 0}, "nominal_atomic_percent": {"As": 25.0, "Ge": 36.0, "Te": 39.0}, "method": "One cell of this glass, which learned potentials quenched from the melt and DFT then relaxed. One cell's values scatter about the glass's. The melts were cooled under a load, which was chosen to bring six trial glasses near their measured densities. So fast a quench leaves more disorder than a real glass has, and the composition may really crystallise or unmix. VASP then calculated the cells in r²SCAN+rVV10 at one k-point, without spin. A cell counts as relaxed if no force is over 0.15 eV/Å. A learned potential proposes how the ions follow a strain or a field, and directions in which it slides are pinned. That can leave one cell's modulus a fifth too high. The moduli are Voigt's averages, an upper bound. Neighbours are counted within 0.4 Å of the sum of their covalent radii but not across four-membered rings, and their means are over the atoms. The mean bond length averages each kind of bond's median. The formation energy is from the elements' crystals and molecules, whose runs had their own cutoff and k-meshes, with no correction. The electrons' responses are plain r²SCAN's. The spectrum is of independent electrons on a finer mesh, with the empty bands raised by HSE06's shift. Tauc's line is fitted where α is 100,000 to 400,000 per cm. The index is at 1550 nm, from that spectrum alone. The index leaves out the defects' absorption, below the Tauc gap or under 0.25 eV in r²SCAN. A nearly gapless cell's index can be a fifth from the others'.", "check_against_measurements": {"summary": "Against measurements on chalcogenide films and glasses, this method's mean error, and its root-mean-square error in a change, were: density 3% low and 4% (32 cases, and 1 with no value); Young's modulus 14% low and 20% (32 cases); index 7% high and 11% (18 cases); dielectric constant κ 4% high and 24% (8 cases, and 2 with no value); Tauc gap 22% low and 29% (27 cases). Over amorphous materials of all sorts, they were 1% high and 2% for 50 bond lengths, and 1% high and 13% for 53 coordination numbers. Between like materials the Tauc gap did no better than predicting no change. There were too few cases to judge dielectric constant κ. No formation energy or thermal conductivity was compared.", "properties": {"density": {"bar": "met", "least_change_taken_as_resolved": "10%"}, "Young's modulus": {"bar": "missed, with an error in a change of 20%, against a bar of 13% and 44% for predicting no change", "least_change_taken_as_resolved": "22%"}, "refractive index": {"bar": "missed, with an error in a change of 11%, against a bar of 3.5% and 22% for predicting no change", "least_change_taken_as_resolved": "13%"}, "mean bond length": {"bar": "missed, with an error in a change of 2.7% among films, against a bar of 2% and 22% for predicting no change", "least_change_taken_as_resolved": "4%"}, "mean coordination number": {"bar": "missed, with an error in a change of 13% (15% among films), against a bar of 10% and 69% for predicting no change", "least_change_taken_as_resolved": "17%"}}, "failed": {"Tauc gap, between like materials": "an error in a change of 29%, against a bar of 9% and 24% for predicting no change"}}, "atoms_in_the_cell": {"As": 26, "Ge": 37, "Te": 40}, "density_g_per_cm3": 5.376, "youngs_modulus_gpa": 27.906, "mean_coordination": 3.049, "mean_bond_length_angstrom": 2.637, "formation_energy_ev_per_atom": 0.079, "bulk_modulus_gpa": 22.71, "shear_modulus_gpa": 10.773, "failures": [], "structure_from_the_learned_potential": {"cubic_cell_side_angstrom": 14.452, "positions_angstrom": {"As": [[0.859, 1.172, 14.219], [7.031, 11.575, 12.269], [14.387, 7.024, 4.661], [1.272, 13.252, 13.698], [12.569, 13.168, 4.931], [10.434, 13.596, 1.725], [12.465, 12.826, 0.567], [9.368, 11.959, 13.005], [6.118, 4.038, 11.238], [13.315, 3.09, 11.635], [6.681, 3.745, 2.736], [4.277, 3.385, 9.64], [7.492, 12.54, 10.009], [3.782, 1.136, 1.273], [6.475, 13.192, 5.975], [8.613, 12.17, 0.887], [12.991, 1.413, 13.383], [9.509, 10.016, 0.052], [7.542, 1.629, 1.838], [3.859, 8.468, 4.896], [2.553, 2.904, 11.392], [5.745, 0.019, 2.273], [10.402, 12.467, 3.982], [11.104, 8.86, 6.06], [5.42, 6.815, 4.029], [0.665, 2.364, 9.888]], "Ge": [[2.311, 1.546, 3.185], [12.674, 8.571, 9.33], [2.79, 14.153, 11.848], [6.799, 2.6, 14.025], [6.392, 5.515, 7.446], [12.339, 12.144, 7.761], [12.773, 3.096, 4.228], [0.366, 5.691, 6.788], [9.319, 10.206, 9.331], [4.2, 9.643, 2.609], [8.378, 7.135, 11.608], [6.98, 9.173, 11.501], [5.771, 9.626, 6.001], [13.566, 12.517, 2.764], [6.437, 0.29, 10.474], [10.818, 3.659, 12.012], [0.642, 14.415, 10.522], [1.257, 6.497, 10.032], [0.369, 8.929, 2.25], [9.298, 4.596, 3.848], [10.693, 5.606, 13.613], [5.426, 11.452, 9.261], [5.271, 0.447, 4.645], [11.756, 1.014, 5.412], [2.262, 5.345, 12.092], [7.839, 2.328, 10.692], [12.053, 5.448, 1.289], [11.83, 10.446, 0.662], [11.905, 6.894, 4.83], [2.804, 13.066, 1.144], [9.05, 14.135, 7.609], [2.04, 3.766, 4.221], [5.845, 2.859, 4.889], [1.926, 10.54, 8.941], [5.46, 6.739, 0.436], [7.548, 5.558, 9.78], [2.922, 9.67, 13.579]], "Te": [[2.73, 7.761, 1.201], [3.459, 11.547, 11.025], [6.06, 8.948, 9.03], [13.746, 8.974, 14.253], [0.596, 8.975, 10.789], [11.736, 11.075, 10.266], [9.741, 3.928, 9.567], [4.29, 11.982, 6.978], [4.537, 0.876, 8.808], [10.84, 3.139, 2.008], [9.157, 0.421, 4.928], [9.276, 1.626, 12.807], [4.083, 4.561, 5.783], [4.831, 7.973, 12.515], [12.682, 14.031, 11.586], [5.767, 0.219, 13.025], [10.02, 7.746, 8.189], [2.771, 0.014, 5.188], [14.386, 0.955, 2.296], [4.459, 3.856, 1.218], [7.654, 3.221, 6.713], [7.563, 7.175, 5.652], [2.5, 6.906, 7.727], [0.316, 5.178, 2.773], [1.524, 11.379, 2.914], [11.198, 4.617, 5.928], [7.991, 5.687, 13.819], [0.608, 12.889, 8.373], [4.672, 11.379, 0.352], [0.579, 3.093, 6.318], [10.935, 7.623, 11.945], [10.29, 6.976, 2.717], [13.558, 9.471, 6.859], [9.482, 11.512, 6.982], [14.233, 5.078, 13.072], [6.659, 11.363, 4.047], [13.363, 5.667, 8.973], [6.655, 8.516, 2.075], [11.692, 0.607, 8.036], [12.114, 10.153, 3.257]]}}, "structure_relaxed_by_dft": {"cubic_cell_side_angstrom": 14.436, "positions_angstrom": {"As": [[1.016, 1.233, 14.221], [7.001, 11.55, 12.287], [14.183, 7.148, 4.498], [1.28, 13.284, 13.671], [12.512, 13.129, 5.004], [10.286, 13.699, 1.814], [12.26, 12.998, 0.613], [9.315, 11.997, 13.04], [6.221, 4.018, 11.248], [13.574, 3.125, 11.501], [6.872, 3.896, 3.042], [4.309, 3.393, 9.753], [7.513, 12.542, 10.032], [3.839, 0.841, 1.351], [6.539, 13.05, 5.963], [8.483, 12.217, 0.936], [13.182, 1.45, 13.239], [9.412, 10.076, 0.124], [7.444, 1.94, 1.762], [3.564, 8.352, 4.942], [2.748, 2.716, 11.574], [5.912, 0.068, 2.383], [10.375, 12.419, 4.012], [10.969, 8.842, 6.077], [4.996, 6.579, 4.11], [0.987, 2.426, 9.888]], "Ge": [[2.427, 1.692, 3.215], [12.612, 8.421, 9.333], [2.974, 14.052, 11.859], [6.451, 3.026, 13.984], [6.21, 5.502, 7.684], [12.36, 12.114, 7.817], [12.697, 3.043, 4.224], [0.312, 5.797, 6.611], [9.305, 10.194, 9.388], [4.153, 9.615, 2.72], [8.413, 7.156, 11.765], [6.928, 9.165, 11.432], [5.551, 9.441, 6.024], [13.571, 12.715, 2.782], [6.447, 0.31, 10.433], [11.014, 3.257, 12.087], [0.858, 14.4, 10.42], [1.252, 6.273, 9.97], [0.335, 9.104, 2.204], [9.316, 4.527, 3.49], [10.836, 5.39, 13.39], [5.46, 11.437, 9.217], [5.366, 0.428, 4.74], [11.742, 0.993, 5.546], [2.472, 5.219, 12.094], [7.906, 2.296, 10.719], [11.92, 5.385, 1.222], [11.725, 10.6, 0.692], [11.734, 6.842, 4.826], [2.866, 13.011, 1.078], [9.05, 14.108, 7.698], [2.234, 4.14, 3.903], [6.097, 2.784, 5.122], [1.923, 10.266, 8.933], [5.576, 6.533, 14.392], [7.739, 5.602, 9.866], [2.858, 9.784, 13.596]], "Te": [[2.545, 7.92, 1.227], [3.486, 11.404, 10.988], [6.155, 8.947, 8.813], [13.663, 9.186, 14.208], [0.644, 8.747, 10.829], [11.76, 11.007, 10.299], [9.864, 3.86, 9.721], [4.292, 12.025, 6.962], [4.566, 0.925, 8.78], [10.713, 3.055, 1.76], [9.133, 0.509, 5.062], [9.218, 1.39, 12.788], [4.089, 4.196, 5.962], [4.614, 8.034, 12.348], [12.941, 13.939, 11.56], [5.844, 0.385, 13.001], [9.992, 7.715, 8.231], [2.814, 0.178, 5.285], [14.431, 1.052, 2.312], [4.14, 4.379, 0.474], [7.65, 3.215, 7.151], [7.209, 7.041, 5.575], [2.479, 6.863, 7.676], [14.34, 5.389, 2.477], [1.567, 11.574, 3.021], [10.905, 4.535, 5.792], [8.155, 5.758, 14.065], [0.699, 12.739, 8.343], [4.759, 11.374, 0.374], [0.554, 3.235, 5.921], [10.989, 7.619, 11.977], [10.24, 7.005, 2.608], [13.471, 9.434, 6.843], [9.454, 11.485, 7.04], [0.012, 5.004, 13.145], [6.732, 11.103, 4.151], [13.28, 5.582, 8.791], [6.332, 8.117, 1.966], [11.724, 0.611, 8.174], [12.021, 10.284, 3.28]]}}, "run_times": ["melt and quench on a learned NEP in LAMMPS, and an anneal on PET-MAD-S 1.6, 6 runs (97 to 103 atoms): 1,156 to 1,306 s each on 4 vCPUs (AMD EPYC).", "r²SCAN+rVV10 relaxation in VASP, 6 runs (97 to 103 atoms): 734 to 2,142 s each on 16 vCPUs (AMD EPYC, Intel Xeon).", "r²SCAN response to a field in VASP, 3 runs (97 to 103 atoms): 2,105 to 2,294 s each on 16 vCPUs (AMD EPYC, Intel Xeon).", "r²SCAN+rVV10 force constants in VASP, 3 runs (97 to 103 atoms): 524 to 556 s each on 16 vCPUs (AMD EPYC, Intel Xeon).", "r²SCAN+rVV10 elastic constants in VASP, 6 runs (97 to 103 atoms): 951 to 1,643 s each on 16 vCPUs (AMD EPYC, Intel Xeon).", "HSE06 levels in VASP, 4 runs (97 to 103 atoms): 124 to 301 s each on 16 vCPUs (AMD EPYC).", "r²SCAN optical spectrum in VASP, 4 runs (97 to 103 atoms): 440 to 721 s each on 16 vCPUs (AMD EPYC, Intel Xeon).", "r²SCAN response to a field in VASP, with no result: 98 s on 16 vCPUs (AMD EPYC)."]}